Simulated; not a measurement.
{"formula": "LiB13C2", "space_group": "Imma", "property": "lattice thermal conductivity", "of": {"temperature_K": 300}, "method": {"name": "the phonons' Boltzmann equation with three-phonon, four-phonon and isotope scattering, and wave-like tunnelling between branches, on forces from r²SCAN", "program": "The DFT code, phono3py 4.13 and FourPhonon 1.3, with our own scripts for the force constants", "known_error": "Our test against measurement left out runs that failed such a check."}, "notes": ["The crystal is taken as perfectly ordered, and any mixing of its elements on one kind of site, as in a solid solution, would usually lower the conductivity, and greatly if their masses differ widely.", "Wavevectors q are in the reciprocal axes of the conventional cell. After ≡ comes the shortest equivalent one.", "The remaining notes are on the crystal's structure and ground state.", "The gap in r²SCAN is typically 20 to 30% too narrow, by our tests."], "caution": "Some of these results are doubtful; see the notes after them.", "structure": {"cell": {"a": 5.664, "b": 10.81, "c": 8.028}, "sites": [["Li", "4e", 0, 0.25, 0.1962], ["B", "4e", 0, 0.25, 0.8641], ["B", "8h", 0, 0.0738, 0.6772], ["B", "8h", 0, 0.1667, 0.4878], ["B", "16j", 0.1604, 0.0689, 0.3408], ["B", "16j", 0.2469, 0.0717, 0.9485], ["C", "8h", 0, 0.1193, 0.8704]], "relaxed_in": "r²SCAN", "starting_structure": "a calculated one from the Materials Project"}, "values": {"conductivity_W_per_m_K": null}, "ground_state": {"method": "r²SCAN", "program": "dft", "energy_above_hull_meV_per_atom": 0, "magnetic_order": "none"}, "notes_on_the_results": {"notes": ["The conductivity isn't settled, since the mesh of phonons is too coarse for it.", "The solution itself came to 19.5 W/(m K), as a mean over directions. That and the figures below may be far off, and count as no values. The force constants were fitted to the forces in 46 randomly displaced supercells, with Born charges found by perturbation theory with r²SCAN.", "By direction, the solution came to 21.4 W/(m K) along a, 14.8 along b and 22.3 along c. These values by direction aren't settled, since the mesh of phonons is too coarse for them.", "The heat capacity is 2.44 MJ/(m³ K). In displacements as large as classical thermal motion's, the cubic forces are 13% of the harmonic ones. The strongest bonds set that figure, which says little of a loosely held atom. Over all the modes, most of which carry little heat, the phonons' widths are on average 0.9% of their frequencies. Four-phonon collisions make 16% of the scattering of those that carry the heat.", "Half of the heat is carried by phonons below 156 cm⁻¹, and nine tenths below 458, in a spectrum that reaches 1716 and whose widest gap runs from 1175 to 1668. Half is carried by free paths of over 45 nm, in modes that hold 1.1% of the heat capacity. Half is carried by phonons that are faster than 8.1 km/s, and half by those that live longer than 4.7 ps. These medians follow whichever modes still carry the heat, so more scattering can raise them.", "By frequency, 61% of the heat is carried below 200 cm⁻¹, and from there, in steps of 100 cm⁻¹, the shares are 16, 9, 6 and 4%, with 4% above 600. By branch, counted from the lowest at each wavevector, the first 6 carry 8, 19, 17, 24, 0 and 2%, and the other 90 together 29%.", "These are the 8 modes with the largest shares of the heat on this mesh of 150 wavevectors, each with its number of equivalent wavevectors, its frequency, speed and lifetime, and their joint share: branch 4 at q = (0, 0, 1/5), ×2, 118 cm⁻¹, 14 km/s, 33 ps, 10.2%; branch 2 at q = (1/5, 0, 0), ×2, 114 cm⁻¹, 9.1 km/s, 28 ps, 6.0%; branch 3 at q = (1/5, 1/3, 1/5), ×8, 147 cm⁻¹, 10 km/s, 6.5 ps, 4.5%; branch 4 at q = (1/5, 0, 1/5), ×4, 210 cm⁻¹, 12 km/s, 6.1 ps, 3.2%; branch 3 at q = (1/5, 1/3, 0), ×4, 143 cm⁻¹, 10 km/s, 7.4 ps, 2.9%; branch 3 at q = (0, 1/3, 1/5), ×4, 116 cm⁻¹, 12 km/s, 4.9 ps, 2.4%; branch 4 at q = (0, 1/3, 1/5), ×4, 144 cm⁻¹, 12 km/s, 4.6 ps, 2.1%; branch 4 at q = (0, 1/3, 0), ×2, 144 cm⁻¹, 13 km/s, 5.4 ps, 2.1%. The modes nearest Γ also stand for the longer waves that the mesh misses, so their shares, and those of the lowest frequencies, depend on the mesh. The four-phonon rates are sampled at random, so the lifetime and share of a mode that is scattered mostly that way can be far off.", "It would be 34% higher without four-phonon scattering, 12% higher with one isotope of each element, and 2% lower by relaxation times, which treat every collision as resisting the flow. The rise without four-phonon scattering is more than those collisions' share suggests, partly since it rests on modes with little other scattering, which are sampled coarsely. Tunnelling between modes gives 4% of it, or 0.75 W/(m K), which is left out of the shares of the heat above. Our own correction for the longest sound waves, which phono3py's mesh samples poorly, gives 16% of the conductivity. In grains of 100 nm, whose walls scatter every phonon, it is 12.7 W/(m K), or 65% as much. That includes 0.76 W/(m K) of tunnelling, which was calculated again with the walls' scattering added to the modes' widths. Of the heat in those grains, tunnelling aside, half is carried below 206 cm⁻¹ and nine tenths below 521, and the lowest three branches carry 42%. Tunnelling isn't calculated again for the mean values without four-phonon scattering and with one isotope of each element, but is held at 0.75 W/(m K).", "By the fitted force constants, the lowest optical mode at Γ is 81 cm⁻¹, moving the atoms mostly along a, with 96% of its kinetic energy on Li; and the lowest mode of the waves that double the cell, at the zone-boundary point q = (0, 0, 1) ≡ (0, 1, 0), is 69 cm⁻¹, moving the atoms mostly along a, with 99% of its kinetic energy on Li. A mode can be low because its atoms are heavy, so these shares needn't show which atom is held most loosely.", "A separate calculation of its harmonic spectrum, by frozen waves, found no imaginary mode at its own wavevectors."]}, "run_times": {"this_property": ["Drawing of randomly displaced supercells: 4 s on 4 vCPUs (AMD EPYC).", "r²SCAN single point, 50 runs: from 6 s (96 atoms, 6 k-points) to 33 s (160 atoms, 18 k-points) on 16 vCPUs, summing to 13 min.", "r²SCAN DFPT permittivity and Born charges with their ground state (32 atoms, 45 k-points, further k-points of its own for the field's response): 11 s on 16 vCPUs (AMD EPYC).", "phono3py and FourPhonon, phonon Boltzmann transport with three-phonon scattering and randomly sampled four-phonon processes, after a fit of force constants to given forces (32 atoms, 150 three-phonon q-points): 6.8 min on 16 vCPUs (AMD EPYC).", "Together these used 5.4 vCPU-hours."]}}